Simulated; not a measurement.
{"subject": "Diffusion of one Sb adatom at an A step (with a square microfacet) of Re(0001)", "series": ["Adatoms at an A step (with a square microfacet) of Re(0001), in which the adatom changes", "Sb adatoms at an A step (with a square microfacet) of metals' close-packed faces, in which the substrate's metal changes"], "substrate": "The cell has Re₁₀₈ and one adatom, in 8.25 × 19.58 Å at 90°, and is 24.9 Å high. It was cut from the hcp crystal (a = 2.752 Å in r²SCAN+rVV10, and r²SCAN+rVV10's c/a of 1.618), with close-packed rows along x, and its lowest 54 atoms are held. The slab is the vicinal (1 0 -1 8) face, whose straight steps have no kinks and lie only four or five rows apart. The clean slab was relaxed in each semilocal method, also from one random shake, which found nothing lower by over 0.02 eV. No other reconstruction was tried, whatever the real face does.", "method": {"r²SCAN+rVV10": "Plane-wave PAW in the DFT code, with a cutoff of 450 eV (the middle of a smooth one), 4 × 2 k-points shifted off Γ, Gaussian smearing of 0.15 eV extrapolated to zero, and a dipole correction. Sites and saddles were run without spin, unless a test of each found a lower magnetic state. Each site and saddle is converged to 0.03 eV/Å on DFT's own forces, and each saddle's DFT curvature along its path is negative or nearly zero, unless a doubt says otherwise. Forces had an SCF tolerance of 1e-6 eV an atom, which is looser than the default. Each energy had the default, and the program's search for lower electronic states.", "PBEsol": "Converged in the same way at its own lattice constant (-0.0%), with a cutoff of 420 eV. Its points began at r²SCAN+rVV10's, and it had no search of its own for other sites or paths.", "RPBE": "Converged in the same way at its own lattice constant (+1.2%), with a cutoff of 420 eV. Its points began at r²SCAN+rVV10's, and it had no search of its own for other sites or paths.", "search": "The learned potential PET-MAD-S v1.6.0, corrected to this case's 41 r²SCAN+rVV10 points, proposed the structures. From 17 unlike places it found 5 sites and traced 4 paths between sites, and 2 exchanges with one surface atom, of which DFT followed the lowest if it came within about 0.6 eV of the hops. Every energy here is DFT's, but which sites a saddle joins, and the stability of each point in other directions, rest on that corrected potential.", "left_out": "The energies have no zero-point or thermal part, and no spin–orbit coupling. The cell is neutral, and the surface has no defects but those named."}, "known_errors": ["Against 5 measured barriers along steps, r²SCAN+rVV10's median error is 35% (0.27 eV), and against 10 measured Ehrlich–Schwoebel barriers it is 0.15 eV (120% of their mean size), with 0.68 eV the worst. PBEsol's are 39% and 136%, and RPBE's 30% and 98%. Always guessing the median measured value would err by 18% and 0.05 eV (44%), so both miss our marks. It was noticed afterwards that one measured descent probably counts from a trap at the step's brink. Counted so, r²SCAN+rVV10's median error falls to 0.10 eV (85%), which still misses. Real steps have kinks, at which descent can be easier. On flat faces, mostly of metals, r²SCAN+rVV10's barriers have a median error of 26% against 87 measurements, which misses our mark of 20%.", "Against 26 measured adsorption energies of metal atoms, nearly all on metals, r²SCAN+rVV10's median error is 26% (0.53 eV; always guessing the measured median gives 15%), and it binds too strongly in 21. That misses our mark of 10%.", "A harder search from other starts, begun on another potential, was made for 7 random cases of this sort (1 slower one had not ended, and may do worse). It changed none of 27 barriers by over 0.03 eV, and 1 more had a value in only one of the searches. Rearranged structures are only met by chance, and it met one over 0.1 eV below the usual search's lowest in none of those cases.", "In 4 random cases at steps, one more layer with a finer k-mesh and more vacuum changed barriers by a mean of 0.02 eV (4% of their mean size) and at most 0.05 eV, and adsorption energies by a mean of 0.01 eV (1% or less of their mean size) and at most 0.01 eV. It changed one case's Ehrlich–Schwoebel barriers by more, from +0.09 to -0.06 eV by a hop, and from -0.07 to -0.16 by exchange. Wider terraces weren't tried. "], "meanings": "An adsorption energy is from the clean slab and the free atom, and is negative where the atom binds. The terrace's hop runs along the step, between the first and second rows behind the edge's own. A barrier for descending counts from the lowest site at the brink, or from the terrace's if the brink has none. An Ehrlich–Schwoebel barrier is the descent's saddle less that of the terrace's hop. In an exchange the adatom takes the place of an atom of the edge, and pushes it out to the step's foot. Exchange on the terrace and along the foot isn't covered, though on some (100) faces it is the terrace's easier move.", "energies_eV": {"barrier for hopping on the terrace": {"r²SCAN+rVV10": 0.079, "PBEsol": 0.1, "RPBE": 0.07}, "barrier for hopping along the step's foot": {"r²SCAN+rVV10": 0.902, "PBEsol": 0.851, "RPBE": 0.822}, "barrier for descending by a hop": {"r²SCAN+rVV10": 0.363, "PBEsol": 0.397, "RPBE": 0.286}, "barrier for descending by exchange": {"r²SCAN+rVV10": 0.686, "PBEsol": 0.751, "RPBE": 0.717}, "energy at the step's foot, from the terrace": {"r²SCAN+rVV10": -1.178, "PBEsol": -1.159, "RPBE": -0.993}, "adsorption energy at the step's foot": {"r²SCAN+rVV10": -5.566, "PBEsol": -5.754, "RPBE": -4.659}}, "agreement_between_methods": ["The barrier for hopping along the step's foot spans 0.080 eV among these 3 methods, or 9% of their mean size.", "The adsorption energy at the step's foot spans 1.095 eV among these 3 methods, or 21% of their mean size.", "Of descent by a hop and descent by exchange, descent by a hop is lower in r²SCAN+rVV10, PBEsol and RPBE.", "They agree on the sign of each energy that more than one of them gives."], "rates_per_second": {"about": "At 25, 100, 250 and 400 °C, for crossing one copy of that saddle from the site that its barrier counts from, by transition-state theory with no tunnelling or recrossing. Every method takes r²SCAN+rVV10's prefactors, which treat the adatom alone, on a held slab, as a quantum harmonic oscillator. The prefactors haven't been checked against measurements, and an error of 0.1 eV in a barrier changes a rate 49-fold at 25 °C and 5.6-fold at 400 °C.", "hopping on the terrace": {"prefactor": "1.3e12, 1.3e12, 1.3e12, 1.3e12 (from vibrations of 2.0, 2.1 and 5.2 THz at the site, and 3.1 and 5.3 THz across the saddle)", "note": "The barrier is under 3 kT from 25 °C in RPBE, and from 100 °C in r²SCAN+rVV10, and from 250 °C in PBEsol. The motion is then no longer by separate hops, and the rate is only a scale.", "r²SCAN+rVV10": "5.9e10, 1.1e11, 2.2e11, 3.3e11", "PBEsol": "2.6e10, 5.7e10, 1.4e11, 2.3e11", "RPBE": "8.4e10, 1.5e11, 2.7e11, 3.8e11", "fastest_over_slowest": "3.2, 2.5, 1.9, 1.7"}, "hopping along the step's foot": {"prefactor": "3.5e12, 3.4e12, 3.4e12, 3.4e12 (from vibrations of 2.8, 3.3 and 4.4 THz at the site, and 2.6 and 4.7 THz across the saddle)", "r²SCAN+rVV10": "2.0e-3, 2.3e0, 7.0e3, 6.1e5", "PBEsol": "1.4e-2, 1.1e1, 2.2e4, 1.5e6", "RPBE": "4.4e-2, 2.7e1, 4.1e4, 2.4e6", "fastest_over_slowest": "23, 12, 5.9, 4"}, "descending by a hop": {"prefactor": "2.0e12, 2.0e12, 2.0e12, 2.0e12 (from vibrations of 2.3, 2.7 and 5.0 THz at the site, and 3.0 and 5.1 THz across the saddle)", "r²SCAN+rVV10": "1.5e6, 2.6e7, 6.5e8, 3.9e9", "PBEsol": "4.0e5, 8.9e6, 3.1e8, 2.2e9", "RPBE": "3.0e7, 2.8e8, 3.6e9, 1.5e10", "fastest_over_slowest": "75, 32, 12, 6.8"}, "descending by exchange": {"prefactor": "1.3e12, 1.3e12, 1.3e12, 1.3e12 (assumed to be that for hopping on the terrace, so these rates may be tenfold off or more)", "r²SCAN+rVV10": "3.2e0, 7.0e2, 3.2e5, 9.4e6", "PBEsol": "2.6e-1, 9.2e1, 7.5e4, 3.1e6", "RPBE": "9.7e-1, 2.7e2, 1.6e5, 5.5e6", "fastest_over_slowest": "13, 7.5, 4.2, 3.1"}}, "sites_and_saddles_in_r²SCAN+rVV10": {"terrace site": {"nearest_neighbours_A": "2 Re at 2.71, 1 Re at 2.72", "distance_beyond_the_edge's_row_A": -3.09, "height_over_the_edge's_row_A": 2.28, "most_displaced_atom_of_the_slab": "Re, by 0.11 Å", "adatom's_Bader_charge_e": -0.05, "adatom's_Hirshfeld_moment_muB": 0.0, "change_in_the_work_function_eV": -0.01, "atoms_around_the_adatom_A": "Sb 0.00 0.00 0.00; Re 1.44 1.27 -1.91; Re -1.44 1.27 -1.91; Re 0.00 -1.17 -2.46; Re 2.75 -1.08 -2.49; Re -2.75 -1.08 -2.49; Re 0.00 3.55 -1.52"}, "saddle on the terrace": {"energy_over_the_terrace_site_eV": 0.079, "nearest_neighbours_A": "1 Re at 2.63, 1 Re at 2.64, 1 Re at 3.14", "distance_beyond_the_edge's_row_A": -3.52, "height_over_the_edge's_row_A": 2.32, "most_displaced_atom_of_the_slab": "Re, by 0.14 Å", "adatom's_Bader_charge_e": -0.03, "adatom's_Hirshfeld_moment_muB": 0.0, "change_in_the_work_function_eV": -0.06, "adatom's_rough_share_of_the_motion_along_the_path": 0.94, "atoms_around_the_adatom_A": "Sb 0.00 0.00 0.00; Re -0.66 1.75 -1.85; Re 0.82 -0.75 -2.39; Re -1.95 -0.66 -2.37; Re 2.16 1.65 -1.90; Re -3.37 1.66 -1.96"}, "site at the brink": {"energy_over_the_terrace_site_eV": 0.01, "nearest_neighbours_A": "2 Re at 2.69, 1 Re at 2.73", "distance_beyond_the_edge's_row_A": -0.57, "height_over_the_edge's_row_A": 2.12, "most_displaced_atom_of_the_slab": "Re, by 0.19 Å", "adatom's_Bader_charge_e": -0.12, "adatom's_Hirshfeld_moment_muB": 0.0, "change_in_the_work_function_eV": 0.11, "atoms_around_the_adatom_A": "Sb 0.00 0.00 0.00; Re -1.55 1.09 -1.91; Re 1.55 1.09 -1.91; Re 0.00 -1.36 -2.37; Re -2.73 -1.26 -2.42; Re 2.74 -1.26 -2.42; Re 0.00 0.72 -4.02"}, "saddle of the descent by a hop": {"energy_over_the_terrace_site_eV": 0.373, "nearest_neighbours_A": "2 Re at 2.62", "distance_beyond_the_edge's_row_A": 0.61, "height_over_the_edge's_row_A": 2.15, "most_displaced_atom_of_the_slab": "Re, by 0.22 Å", "adatom's_Bader_charge_e": -0.1, "adatom's_Hirshfeld_moment_muB": 0.0, "change_in_the_work_function_eV": 0.1, "adatom's_rough_share_of_the_motion_along_the_path": 0.93, "atoms_around_the_adatom_A": "Sb 0.00 0.00 0.00; Re 1.51 -0.25 -2.12; Re -1.51 -0.19 -2.13; Re 0.01 -2.41 -2.67; Re 0.01 -0.41 -4.34; Re -1.38 1.94 -3.77; Re 1.39 1.95 -3.80"}, "saddle of the descent by exchange": {"energy_over_the_terrace_site_eV": 0.696, "nearest_neighbours_A": "1 Re at 2.74, 1 Re at 2.75, 1 Re at 2.82, 1 Re at 2.89", "distance_beyond_the_edge's_row_A": -0.44, "height_over_the_edge's_row_A": 1.57, "most_displaced_atom_of_the_slab": "Re, by 1.72 Å, with its neighbours 1 Re at 2.41, 1 Re at 2.43, 1 Re at 2.57, 1 Re at 2.74, 1 Sb at 2.74 Å", "adatom's_Bader_charge_e": -0.21, "adatom's_Hirshfeld_moment_muB": 0.0, "change_in_the_work_function_eV": 0.05, "adatom's_rough_share_of_the_motion_along_the_path": 0.13, "atoms_around_the_adatom_A": "Sb 0.00 0.00 0.00; Re 1.30 2.07 -1.25; Re -1.22 -1.63 -1.85; Re 1.55 -1.51 -1.81; Re -2.39 0.74 -1.45; Re 3.26 0.64 -1.38; Re -1.20 0.46 -3.63; Re 1.54 0.52 -3.50"}, "site at the step's foot": {"energy_over_the_terrace_site_eV": -1.178, "nearest_neighbours_A": "2 Re at 2.81, 2 Re at 2.85, 1 Re at 2.87", "distance_beyond_the_edge's_row_A": 2.39, "height_over_the_edge's_row_A": 0.3, "most_displaced_atom_of_the_slab": "Re, by 0.10 Å", "adatom's_Bader_charge_e": -0.1, "adatom's_Hirshfeld_moment_muB": 0.0, "change_in_the_work_function_eV": 0.04, "atoms_around_the_adatom_A": "Sb 0.00 0.00 0.00; Re -1.43 -2.27 -0.82; Re 1.43 -2.27 -0.82; Re -1.46 -0.20 -2.44; Re 1.46 -0.20 -2.44; Re 0.00 2.11 -1.95; Re 0.00 -2.57 -3.00; Re -2.76 2.13 -2.03; Re 2.76 2.13 -2.03"}, "saddle along the step's foot": {"energy_over_the_terrace_site_eV": -0.276, "nearest_neighbours_A": "1 Re at 2.68, 1 Re at 2.82, 2 Re at 2.91", "distance_beyond_the_edge's_row_A": 2.79, "height_over_the_edge's_row_A": 0.21, "most_displaced_atom_of_the_slab": "Re, by 0.21 Å", "adatom's_Bader_charge_e": -0.04, "adatom's_Hirshfeld_moment_muB": 0.0, "change_in_the_work_function_eV": 0.03, "adatom's_rough_share_of_the_motion_along_the_path": 0.95, "atoms_around_the_adatom_A": "Sb 0.00 0.00 0.00; Re 0.00 -0.62 -2.60; Re 0.00 -2.71 -0.78; Re -1.38 1.69 -1.93; Re 1.38 1.69 -1.93; Re -2.78 -0.60 -2.38; Re 2.78 -0.60 -2.38; Re -2.76 -2.65 -0.83; Re 2.76 -2.65 -0.83"}}, "clean_surface": {"work_function_eV": {"r²SCAN+rVV10": 4.76, "PBEsol": 4.76, "RPBE": 4.5}}, "free_atom": {"moment_muB": {"r²SCAN+rVV10": 3.0, "PBEsol": 3.0, "RPBE": 3.0}}, "run_times": ["r²SCAN+rVV10 relaxation of a bulk metal in the DFT code (2 atoms): 15 s on 8 vCPUs (AMD EPYC).", "r²SCAN+rVV10 relaxation of a clean slab (108 atoms): 1,430 s on 16 vCPUs (Intel Xeon).", "search for sites and paths on the learned potential PET-MAD-S v1.6.0 (109 atoms): 650 s on 8 vCPUs (AMD EPYC).", "r²SCAN+rVV10 single points that steer the search in the DFT code, 4 runs (109 atoms): 12 to 27 s each on one H100.", "search for sites and paths on the learned potential PET-MAD-S v1.6.0, corrected to the DFT points so far, 2 runs (109 atoms): 407 to 502 s each on 8 vCPUs (Intel Xeon).", "r²SCAN+rVV10 points that settle a minimum, and its search for lower states, in the DFT code, 3 runs (109 atoms): 68 to 79 s each on one H100.", "r²SCAN+rVV10 points that settle a saddle, and its search for lower states, in the DFT code, 4 runs (109 atoms): 71 to 81 s each on one H100.", "r²SCAN+rVV10 single point of a clean slab, with the search for lower states, in the DFT code (108 atoms): 2,062 s on 16 vCPUs (Intel Xeon).", "r²SCAN+rVV10 states of a free atom in the DFT code (1 atoms): 40 s on 8 vCPUs (AMD EPYC).", "r²SCAN+rVV10 single points for the adatom's vibrations in the DFT code, 6 runs (109 atoms): 28 to 57 s each on one H100.", "PBEsol relaxation of a bulk metal in the DFT code (2 atoms): 9 s on 8 vCPUs (AMD EPYC).", "PBEsol relaxation of a clean slab, 2 runs (108 atoms): 100 to 880 s each on 16 vCPUs (Intel Xeon 6975P-C).", "PBEsol single point of a clean slab, with the search for lower states, in the DFT code (108 atoms): 758 s on 16 vCPUs (Intel Xeon).", "PBEsol states of a free atom in the DFT code (1 atoms): 12 s on 8 vCPUs (AMD EPYC).", "PBEsol points that settle a minimum, and its search for lower states, in the DFT code, 3 runs (109 atoms): 38 to 42 s each on one H100.", "PBEsol points that settle a saddle, and its search for lower states, in the DFT code, 4 runs (109 atoms): 55 to 90 s each on one H100.", "RPBE relaxation of a bulk metal in the DFT code (2 atoms): 8 s on 8 vCPUs (AMD EPYC).", "RPBE relaxation of a clean slab, 2 runs (108 atoms): 94 to 1,008 s each on 16 vCPUs (Intel Xeon, Intel Xeon 6975P-C).", "RPBE single point of a clean slab, with the search for lower states, in the DFT code (108 atoms): 627 s on 16 vCPUs (Intel Xeon).", "RPBE states of a free atom in the DFT code (1 atoms): 14 s on 8 vCPUs (AMD EPYC).", "RPBE points that settle a minimum, and its search for lower states, in the DFT code, 3 runs (109 atoms): 42 to 45 s each on one H100.", "RPBE points that settle a saddle, and its search for lower states, in the DFT code, 4 runs (109 atoms): 40 to 76 s each on one H100."]}